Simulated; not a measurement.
{"formula": "Zr3Te", "space_group": "P2_1/m", "property": "orbital make-up of the electronic states", "method": {"name": "r²SCAN, with Löwdin's projections of the states", "program": "our DFT code", "known_error": "In our tests on 61 crystals, our DFT code and VASP agreed within 0.05 eV on a centre and 1 point on a share nine times in ten, but another choice of orbitals often changes a share by 10 to 60% of itself, and typically moves a centre by 0.1 eV, or by 0.3 for an early metal's d and 0.7 for a metal's p."}, "notes": ["Our DFT code projects the states on free atoms' orbitals, made orthogonal by Löwdin's method, and our own script averages over energy, so counts and shares are approximate.", "A shell's centre is the mean energy of the middle 80% of its filled states, over all its element's atoms, and its marks are the means around their 10% and 90% points. Its count includes its share of the bonds, so a formally empty shell has one too.", "Energies are from the Fermi level, and states are counted down to −17 eV. A shell may have gaps between its marks, so its centre is a mean and needn't be a level. Weight in a distant band can pull a mark far out, and the centre too.", "Densities of states are of both spins, and are converged to about 5%, except beside narrow peaks and in dips. Those at the Fermi level are averaged over about 0.1 eV, so beside a steep edge they take in its tail.", "The rest of the states lies in shells that aren't named, such as most elements' outer s, or in no orbital, as between the atoms. Most metals' empty p shells aren't projected on, so their neighbours' counts and shares take in part of that weight.", "These states are calculated without spin–orbit coupling, which would split Te 5p."], "caution": "The crystal's structure or ground state is in some doubt; see the notes after the results.", "structure": {"cell": {"a": 6.648, "b": 3.872, "c": 7.696, "beta": 108.59}, "sites": [["Zr", "2e", 0.0643, 0.25, 0.3732], ["Zr", "2e", 0.2986, 0.25, 0.8932], ["Zr", "2e", 0.5982, 0.25, 0.3825], ["Te", "2e", 0.7391, 0.25, 0.8227]], "relaxed_in": "r²SCAN", "starting_structure": "a calculated one from the Alexandria database"}, "values": {"filled_shells": {"Zr 4d": {"electrons_per_atom": 3.2, "centre_eV": -1.51, "lower_mark_eV": -4.6, "upper_mark_eV": -0.3}, "Te 5s": {"electrons_per_atom": 1.6, "centre_eV": -12.89, "lower_mark_eV": -13.3, "upper_mark_eV": -11.1}, "Te 5p": {"electrons_per_atom": 4.3, "centre_eV": -4.81, "lower_mark_eV": -6.0, "upper_mark_eV": -2.7}}, "states_at_the_fermi_level_per_eV_per_atom": 0.78, "mean_states_per_eV_per_atom_in_ranges_from_the_fermi_level": {"−1.5 to 0 eV": 1.05, "−0.3 to 0 eV": 0.85, "0 to 0.3 eV": 0.91, "0 to 1.5 eV": 0.8}, "shares_at_the_fermi_level_percent": {"Zr 4d": 86, "Te 5p": 3, "Te 5s": 1, "the rest": 11}, "states_at_the_fermi_level_per_eV_per_atom_of_its_element": {"Zr 4d": 0.9, "Te 5s": 0.017, "Te 5p": 0.081}}, "ground_state": {"method": "r²SCAN", "program": "our DFT code", "energy_above_hull_meV_per_atom": 100, "magnetic_order": "none"}, "repeats": [{"of": "the analysis of the shells", "report": ["Our own script projected VASP's r²SCAN states of our DFT code's structure on free atoms' orbitals, made orthogonal by Löwdin's method, so counts and shares are approximate.", "Filled states per atom, of the shells that this analysis covers, with their centre, and in brackets their mean energies around the 10% and the 90% mark: Zr 4d, 3.2 electrons at −1.51 eV (−4.57 to −0.33); Te 5s, 1.6 electrons at −12.88 eV (−13.26 to −11.11); Te 5p, 4.3 electrons at −4.80 eV (−5.95 to −2.67).", "Energies are from the Fermi level, and states are counted down to −17 eV. A shell may have gaps between its marks, and a little weight in a distant band can pull either one far out."]}, {"of": "the analysis of the Fermi level", "report": ["Our own script projected VASP's r²SCAN states of our DFT code's structure on free atoms' orbitals, made orthogonal by Löwdin's method, so counts and shares are approximate.", "States at the Fermi level, per eV and per atom of each element: Zr 4d 0.912, Te 5s 0.017 and Te 5p 0.082. So the states there are 86% Zr 4d, 1% Te 5s, 3% Te 5p and 10% in other orbitals.", "All the states, of both spins, per eV and atom: 0.791 at the Fermi level. Below it they average 0.850 over 0.3 eV and 1.051 over 1.5 eV, and above it 0.909 and 0.797.", "Within 1.5 eV of the Fermi level, and averaged over about 0.1 eV, that density is highest (1.42) at −1.05 eV, and stays above half of that from −2.03 to +0.62 eV, which reaches beyond those 1.5 eV. It is lowest (0.65) at +0.70 eV."]}], "notes_on_the_results": {"notes": ["Within 1.5 eV of the Fermi level the density of states, per eV and atom and averaged over about 0.1 eV, is highest (1.42) at −1.05 eV. It stays above half of that from −2.03 to +0.62 eV, which reaches beyond those 1.5 eV. Within 1.5 eV of the Fermi level it is lowest (0.65) at +0.70 eV.", "The remaining notes are on the crystal's structure and ground state.", "The crystal lies 100 meV per atom above another structure of this formula, one from the Materials Project in space group I-4."]}, "run_times": {"this_property": ["Our DFT code, r²SCAN single point with density of states (8 atoms, 270 k-points, 1,683-point k-mesh for the density of states): 45 s on 16 vCPUs (Intel Xeon)."]}}